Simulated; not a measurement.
{"formula": "Hf3Fe4Ge2Si2", "space_group": "Immm", "property": "altermagnetism and spin splitting", "method": {"name": "r²SCAN", "program": "dft", "known_error": "Its classing of a given order agreed with a second analysis for all 137 antiferromagnets in our tests, so it is as sure as the calculated order and structure."}, "notes": ["The values leave out spin–orbit coupling.", "The remaining notes are on the crystal's structure and ground state.", "r²SCAN puts the magnetic metals Cr, Fe and Co too low in energy beside many of their compounds, so one that has been made can seem unstable, most of all where that element is among its competing phases.", "r²SCAN can give a metal moments that are too large, or that the real one lacks, and can choose the wrong order."], "caution": "The crystal's structure or ground state is in some doubt; see the notes after the results.", "structure": {"cell": {"a": 3.859, "b": 6.55, "c": 12.853}, "sites": [["Hf", "2a", 0, 0, 0], ["Hf", "4j", 0.5, 0, 0.3727], ["Fe", "8l", 0, 0.3125, 0.322], ["Ge", "4h", 0, 0.1996, 0.5], ["Si", "4i", 0, 0, 0.2208]], "relaxed_in": "r²SCAN", "starting_structure": "a calculated one from the Open Quantum Materials Database"}, "values": {"is_altermagnet": false, "largest_spin_moment_within_a_sphere_μB": 2.17, "best_other_order_less_best_altermagnet_meV_per_magnetic_atom": -6.0}, "ground_state": {"method": "r²SCAN", "program": "dft", "energy_above_hull_meV_per_atom": 24, "magnetic_order": "antiferromagnetic"}, "notes_on_the_results": {"notes": ["In the calculated order, spins are parallel out to 2.46 Å, and opposed in half of the Fe–Fe pairs at 2.80 Å and in all at 3.86 Å. The real crystal's pattern can be another.", "It isn't an altermagnet, since a translation takes one spin's atoms to the other's, which makes the two spins' bands the same at every k-point. Of the orders that were searched, the best altermagnet lies 6 meV per Fe higher.", "The remaining notes are on the crystal's structure and ground state.", "In its magnetic order, a distortion shifts atoms by up to 0.03 Å, which is averaged out in the structure that is given."]}}